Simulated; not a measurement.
{"material": "amorphous Si₆₇C₃₃ at 2.352 g/cm³", "nominal_atomic_percent": {"C": 33.0, "Si": 67.0}, "how_its_cells_were_made": "Learned potentials (NEPs) cooled 6 melts of about 100 atoms (starting temperature 3100 to 3300 K) at 7.1 to 110 K/ps, at the stated density. Of several coolings of each, the amorphous one of lowest energy was annealed by the learned potential PET-MAD. The amorphous ones were 6 from the NEP fitted to PBEsol. VASP, in r²SCAN+rVV10 without spin, then relaxed each glass's atoms at 0 K. Springs hindered gas molecules from forming while it was hot. The density is an input. So fast a quench leaves far more dangling bonds than a real film has, and the composition may really crystallise or unmix.", "cells": 6, "density": {"method": "It's an input.", "g_per_cm3": 2.35}, "pressure": {"method": "The static pressure at that density, in r²SCAN+rVV10 by our DFT code.", "known_error": "It was within 1.5 GPa of VASP's in 19 films. It depends on the quench, and isn't a prediction of a deposited film's stress.", "gpa": -6.6}, "thermal_conductivity": {"method": "Calculated by the harmonic theory of Allen and Feldman, in r²SCAN+rVV10 without spin, by our plane-wave PAW DFT code. That relaxed each cell's atoms again at its volume, to 0.003 eV/Å, and found its force constants by perturbation theory, at 500 eV and the k-point (¼, ¼, ¼). They were interpolated to 4×4×4 wavevectors, with the long-ranged forces of the Born charges. Those forces are left out in cells 1, 2, 3, 5 and 6, where the filled and empty levels at that k-point, which may be a defect's, lie within 0.5 eV, and the levels there are smeared by 0.05 eV. A mode's diffusivity sums its couplings to the others by the heat flux, and we gave that sum's delta function a Gaussian's standard deviation of 1.3 to 1.4 meV, which is four spacings of the lower half of the modes. The modes have Bose–Einstein statistics, and the structure is frozen at every temperature. Anharmonicity, the long free paths of sound waves, any electrons' heat and a film's interfaces are left out.", "known_error": "It failed its check, and can read far too low. For 17 films of silicon nitride, silicon and carbon at room temperature, it gave a median 0.7 of the measured value, and 0.4 to 1.0 for eight in ten. It told them apart no better than one constant does. Hydrogenated silicon came out at a third of the measured value, and a bulk diamond-like carbon at under a tenth. Three carbon films read 0.8 to 1.5 at room temperature, and 0.4 to 0.9 at 100 K.", "numerical_tests": "In tests on ten networks' cells, more k-points moved the value at 300 K by 1% or less, and the Born charges' forces by up to 3%. Twice the atoms raised silicon's by 11%. VASP's force constants, with our own sum, agreed within about 1% in one cell.", "cautions": ["Some of these results are doubtful; see the notes after them."], "at_300_k_w_per_m_k": 0.764, "its_standard_error_over_the_cells": 0.02, "by_cell_at_300_k_w_per_m_k": {"1": 0.741, "2": 0.84, "3": 0.713, "4": 0.723, "5": 0.782, "6": 0.786}, "thermal_diffusivity_at_300_k_mm2_per_s": 0.431, "by_temperature_w_per_m_k": {"100 K": 0.376, "150 K": 0.545, "200 K": 0.652, "250 K": 0.72, "300 K": 0.764, "400 K": 0.815, "500 K": 0.842, "600 K": 0.858}, "notes_on_the_results": {"cautions": ["In cell 5, some interpolated modes away from Γ are imaginary, and are left out.", "In every cell, halving or doubling the Gaussian changes the value at 100 K by 12 to 19%."]}}, "minimum_thermal_conductivity": {"method": "Cahill and Pohl's formula, for comparison, with the speeds of sound from Voigt's averages of VASP's r²SCAN+rVV10 elastic constants. For those a learned potential proposed how the ions follow a strain.", "known_error": "For 17 films, the value at 300 K was a median 0.75 of the measured one, and 0.55 to 1.5 for eight in ten. It told them apart no better than one constant does.", "longitudinal_and_transverse_speeds_km_per_s": [8.04, 5.12], "at_300_k_w_per_m_k": 1.2, "at_high_temperature_w_per_m_k": 1.6}, "thermodynamics": {"method": "Our harmonic sums over the same r²SCAN+rVV10 modes of our DFT code, at constant volume.", "known_error": "They weren't checked against measurements. They leave out anharmonicity, expansion, the glass transition and the configurational entropy.", "heat_capacity_j_per_g_k": {"100 K": 0.229, "150 K": 0.405, "200 K": 0.552, "250 K": 0.667, "300 K": 0.754, "400 K": 0.87, "500 K": 0.939, "600 K": 0.981}, "vibrational_entropy_at_300_k_j_per_k_and_mole_of_atoms": 14.6, "zero_point_energy_mev_per_atom": 82.2}, "vibrations": {"method": "Our sums over the same harmonic r²SCAN+rVV10 modes and Allen–Feldman diffusivities of our DFT code, with the cells pooled. A participation ratio is 1 where all atoms share a mode's energy equally.", "known_error": "They weren't checked against measurements. In four cells of various glasses, VASP's wavenumbers agreed within about 5 cm⁻¹ (root mean square). So small a cell describes the lowest band poorly, and overstates a localised mode's participation ratio.", "columns": ["per cent of the modes", "their mean diffusivity in mm²/s", "per cent of the conductivity at 300 K", "their mean participation ratio at Γ", "per cent of the infrared intensity at Γ, by the Born charges of cell 4"], "by_wavenumber_per_cm": {"0 to 100": [1.9, 2.176, 13.7, 0.11, 0.1], "100 to 200": [12.3, 0.686, 27.2, 0.33, 1.4], "200 to 300": [17.9, 0.515, 27.6, 0.43, 2.2], "300 to 400": [17.4, 0.421, 19.7, 0.42, 2.5], "400 to 500": [14.5, 0.251, 8.5, 0.34, 3.2], "500 to 600": [8.3, 0.08, 1.3, 0.16, 7.0], "600 to 700": [10.4, 0.054, 0.9, 0.11, 29.3], "700 to 800": [10.0, 0.06, 0.8, 0.11, 36.4], "800 to 900": [5.9, 0.04, 0.2, 0.07, 17.9], "900 to 1000": [1.2, 0.006, 0.0, 0.02, 0.0], "1000 to 1100": [0.1, 0.0, 0.0, 0.02, 0.0], "1100 to 1200": [0.1, 0.0, 0.0, 0.01, 0.0]}}, "notes_on_the_results": {"remarks": ["The cells that count have small voids, as 2% of their volume lies over 2.5 Å from any atom."]}, "run_times": ["r²SCAN+rVV10 relaxation, perturbation theory and Allen–Feldman sums in our DFT code, 5 runs (100 atoms): 571 to 613 s each on 16 vCPUs (AMD EPYC).", "r²SCAN+rVV10 relaxation, perturbation theory with a field and Allen–Feldman sums in our DFT code (100 atoms): 838 s on 16 vCPUs (AMD EPYC)."]}